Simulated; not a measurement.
{"formula": "Mg6AgAu5", "space_group": "Cmmm", "property": "Mössbauer parameters", "of": {"nucleus": "197Au"}, "method": {"name": "r²SCAN", "program": "dft", "known_error": "In our tests on ten salts, and no alloy, its splittings missed the measured ones by 0.4 mm/s on average, and by as much where they were small."}, "notes": ["Spin–orbit coupling is left out, which can move the gradients at and beside Au. In our tests it moved some heavy elements' by next to nothing, and Bi's in Bi₂Se₃ by over half.", "The line was fitted to shifts from −1.47 to +2.45 mm/s, so one outside that range may be further off."], "caution": "Some of these results are doubtful; see the notes after them.", "values": {"sites": {"Au1": {"isomer_shift_mm_per_s": null, "quadrupole_splitting_mm_per_s": null}, "Au2": {"isomer_shift_mm_per_s": null, "quadrupole_splitting_mm_per_s": null}, "Au3": {"isomer_shift_mm_per_s": null, "quadrupole_splitting_mm_per_s": null}}}, "structure": {"cell": {"a": 4.649, "b": 13.975, "c": 6.488}, "sites": [["Mg", "4k", 0, 0, 0.2569], ["Mg", "8n", 0, 0.3312, 0.2494], ["Ag", "2b", 0.5, 0, 0], ["Au", "2c", 0.5, 0, 0.5], ["Au", "4i", 0, 0.1604, 0], ["Au", "4j", 0, 0.1684, 0.5]], "relaxed_in": "r²SCAN", "starting_structure": "a calculated one from the Alexandria database"}, "ground_state": {"method": "r²SCAN", "program": "dft", "energy_above_hull_meV_per_atom": 1, "magnetic_order": "none"}, "notes_on_the_results": {"notes": ["The parameters are for atoms at rest. They are calculated with harder PAW data than usual. Velocities are for the γ ray of 77.3 keV. A site's number counts its element's sites in the structure's order.", "At Au1 the isomer shift comes out as +4.61 mm/s.", "At Au1 the quadrupole splitting comes out as 0.41 mm/s in size. That isn't given as a value, since a coarser mesh of k-points changes it by 0.15 mm/s.", "At Au2 the isomer shift comes out as +4.54 mm/s.", "At Au2 the quadrupole splitting comes out as 0.10 mm/s in size. That isn't given as a value, since a coarser mesh of k-points changes it by 0.17 mm/s.", "At Au3 the isomer shift comes out as +4.32 mm/s.", "At Au3 the quadrupole splitting comes out as 0.07 mm/s in size. That isn't given as a value, since a coarser mesh of k-points changes it by 0.13 mm/s.", "The isomer shift is against a source in Pt, from the density at the nucleus by a straight line that is fitted to the measured shifts of 12 sites. It misses those by nearly a fifth of their range, so the shift isn't given as a value."]}, "run_times": {"this_property": ["r²SCAN single point with electric field gradients, 2 runs (12 atoms, 800 eV cutoff): 26 s (432 k-points) and 43 s (900 k-points) on 16 vCPUs (AMD EPYC)."]}}